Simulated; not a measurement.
{"formula": "BaSr5Ga4", "space_group": "C2/m", "property": "plasma frequency and Fermi velocity", "method": {"name": "r²SCAN", "program": "The DFT code and BoltzTraP2 26.3.1", "known_error": "In our tests on 28 metals, its plasma frequencies missed the measured ones by 13% in the median and were mostly too high, most of all in the magnets Fe and FeSn, at 1.7 and 2.6 times the measured."}, "notes": ["BoltzTraP2 interpolated the bands from 1214 irreducible k-points. The sums over the Fermi surface are at 300 K, without spin–orbit coupling. The plasma frequency is Drude's, unscreened. All electrons are taken to have one mean free path λ, which isn't calculated. Correlations that make electrons heavier are left out.", "These are the figures of the magnetic order that is given, and can change much with that order."], "caution": "The crystal's structure or ground state is in some doubt; see the notes after the results.", "values": {"plasma_frequency_eV": 2.14, "rms_fermi_velocity_1e5_m_per_s": 2.98, "resistivity_times_mean_free_path_1e-16_ohm_m2": 36.7, "lowest_plasma_frequency_eV": 1.67, "highest_plasma_frequency_eV": 2.65, "resistivity_times_mean_free_path_along_best_axis_1e-16_ohm_m2": 26.1, "resistivity_times_mean_free_path_along_worst_axis_1e-16_ohm_m2": 53.5, "spin_polarisation_of_current_percent": -2}, "structure": {"cell": {"a": 16.443, "b": 5.413, "c": 8.09, "beta": 92.54}, "sites": [["Ba", "2a", 0, 0, 0], ["Sr", "2c", 0, 0, 0.5], ["Sr", "4i", 0.3319, 0, 0.4914], ["Sr", "4i", 0.3345, 0, 0.9923], ["Ga", "4i", 0.1617, 0, 0.7517], ["Ga", "4i", 0.4893, 0, 0.2676]], "relaxed_in": "r²SCAN", "starting_structure": "a calculated one from the Alexandria database"}, "ground_state": {"method": "r²SCAN", "program": "dft", "energy_above_hull_meV_per_atom": 113, "magnetic_order": "ferromagnetic", "kind_of_order_is_decided_in_this_method": false}, "notes_on_the_results": {"notes": ["The plasma frequency is 2.65 eV along c, 1.98 along b and 1.67 normal to the bc plane, with a root mean square of 2.14.", "The resistivity times λ is 26.1 × 10⁻¹⁶ Ω m² along c, 40.4 along b and 53.5 normal to the bc plane, with a harmonic mean of 36.7.", "The mean plasma frequency is 1.50 eV for the majority spin and 1.52 eV for the minority spin, which add in squares. In these sums the two spins have 0.39 and 0.32 states per eV and atom, with root-mean-square velocities of 2.81 and 3.17 × 10⁵ m/s. With one relaxation time, the current's spin polarisation is 2%, in favour of the minority spin.", "The remaining notes are on the crystal's structure and ground state.", "The magnetic order is undecided, since no order with opposed spins was tried. DFT often gives a metal weak moments that the real one lacks, so this one's may not be real."]}, "run_times": {"this_property": ["r²SCAN single point with band energies, 7 runs (10 atoms, 240 k-points, spin-polarised): from 28 s (bands at 164 k-points) to 1.9 min (bands at 320 k-points) on 16 vCPUs, summing to 6.6 min.", "BoltzTraP2, band interpolation and Boltzmann transport, 4 runs (10 atoms): from 4 s (13 bands, 60 irreducible k-points) to 9 s (14 bands, 1,214 irreducible k-points) on 4 vCPUs (AMD EPYC), summing to 23 s.", "Together these used 1.8 vCPU-hours."]}}